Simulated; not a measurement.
{"formula": "AgBSe2", "space_group": "C2/c", "property": "Seebeck coefficient against doping and temperature", "of": {"carriers": "holes"}, "method": {"name": "Boltzmann equation at a constant relaxation time, on r²SCAN's bands with spin–orbit coupling and without rVV10", "program": "The DFT code and BoltzTraP2 26.3.1", "known_error": "In our only tests with gaps over 1 eV in r²SCAN, on three oxides and TiCoSb, whose gaps reach 2.2 eV, it fell short of all 14 measured coefficients, typically by a third."}, "notes": ["BoltzTraP2 interpolated the bands from 599 k-points that symmetry leaves distinct, and misses further points near the edges by about 1 meV.", "Each mass is that of one parabolic band with as many holes and the same conductivity or Seebeck coefficient.", "The values without an axis are for grains of all orientations side by side. In so low a symmetry the axes are the conductivity's principal ones, which are found anew at each doping and temperature.", "While one sign of carrier conducts, the coefficient depends on how the relaxation time changes with energy, and not on its length. The second set of values has scattering in proportion to the density of states, which in doped crystals missed measurements by more, nearly always falling short, and sometimes had the wrong sign.", "The highest power factor is sought among the dopings of 10¹⁷ to 10²¹ per cm³ that give the coefficient the carriers' own sign, and leave the Fermi level within 0.5 eV of the gap.", "Doping only moves the Fermi level in the static crystal's bands, which is crude at 10²¹ per cm³. Phonon drag and polarons are left out, and whether the crystal can be so doped or so heated isn't calculated.", "The remaining notes are on the crystal's structure and ground state.", "r²SCAN+rVV10 puts Cu's and Ag's filled d levels too high, so such a compound's gap is typically 0.6 to 1.1 eV too narrow, and can close."], "caution": "The crystal's structure or ground state is in some doubt; see the notes after the results.", "values": {"net_doping_per_cm3": [1e+18, 1e+19, 1e+20, 1e+21], "seebeck_coefficient_microvolt_per_K": {"300 K": [530, 334, 157, 35], "600 K": [625, 427, 235, 69], "900 K": [671, 474, 279, 100]}, "seebeck_coefficient_with_scattering_by_density_of_states_microvolt_per_K": {"300 K": [467, 273, 106, 28], "600 K": [570, 373, 188, 46], "900 K": [624, 427, 235, 62]}, "seebeck_coefficient_by_axis_microvolt_per_K": {"best conducting": {"300 K": [527, 331, 154, 34], "600 K": [621, 423, 231, 66], "900 K": [666, 470, 274, 95]}, "second": {"300 K": [532, 336, 159, 37], "600 K": [628, 430, 238, 72], "900 K": [674, 478, 282, 104]}, "third": {"300 K": [536, 340, 164, 37], "600 K": [634, 436, 243, 72], "900 K": [678, 484, 287, 108]}}, "conductivity_over_relaxation_time_1e18_per_ohm_m_s": {"300 K": [0.045, 0.45, 4.4, 39], "600 K": [0.043, 0.43, 4.3, 38], "900 K": [0.041, 0.41, 4.0, 35]}, "conductivity_over_relaxation_time_by_axis_1e18_per_ohm_m_s": {"best conducting": {"300 K": [0.074, 0.74, 7.2, 60], "600 K": [0.069, 0.69, 6.8, 58], "900 K": [0.064, 0.64, 6.3, 53]}, "second": {"300 K": [0.044, 0.44, 4.4, 40], "600 K": [0.043, 0.43, 4.3, 39], "900 K": [0.041, 0.41, 4.1, 37]}, "third": {"300 K": [0.017, 0.17, 1.7, 18], "600 K": [0.017, 0.17, 1.7, 17], "900 K": [0.017, 0.17, 1.7, 16]}}, "undoped_seebeck_coefficient_microvolt_per_K": {"900 K": 63}, "undoped_seebeck_coefficient_with_scattering_by_density_of_states_microvolt_per_K": {"900 K": 283}, "undoped_seebeck_coefficient_by_axis_microvolt_per_K": {"best conducting": {"900 K": 206}, "second": {"900 K": 64}, "third": {"900 K": -259}}, "undoped_conductivity_over_relaxation_time_1e18_per_ohm_m_s": {"900 K": 0.0026}, "undoped_conductivity_over_relaxation_time_by_axis_1e18_per_ohm_m_s": {"best conducting": {"900 K": 0.0034}, "second": {"900 K": 0.0027}, "third": {"900 K": 0.0015}}, "undoped_carriers_of_each_sign_per_cm3": {"900 K": 3.4e+16}, "fermi_level_below_the_valence_band_top_eV": {"300 K": [-0.09, -0.03, 0.05, 0.25], "600 K": [-0.24, -0.12, 0.01, 0.24], "900 K": [-0.42, -0.24, -0.05, 0.23]}, "conductivity_mass_in_electron_masses": {"300 K": [0.63, 0.63, 0.64, 0.71], "600 K": [0.65, 0.65, 0.66, 0.74], "900 K": [0.69, 0.69, 0.7, 0.8]}, "seebeck_mass_in_electron_masses": {"300 K": [1.3, 1.3, 1.4, 1.2], "600 K": [1.4, 1.4, 1.4, 1.2], "900 K": [1.3, 1.3, 1.3, 1.2]}, "highest_power_factor_over_relaxation_time_1e10_W_per_m_K2_s": {"300 K": 12, "600 K": 28, "900 K": 43}, "doping_at_that_power_factor_per_cm3": {"300 K": 2e+20, "600 K": 3e+20, "900 K": 4e+20}, "seebeck_coefficient_at_that_power_factor_microvolt_per_K": {"300 K": 115, "600 K": 152, "900 K": 164}, "gap_of_these_bands_eV": 1.39}, "structure": {"cell": {"a": 8.264, "b": 8.425, "c": 5.49, "beta": 124.55}, "sites": [["Ag", "4e", 0, 0.0447, 0.25], ["B", "4e", 0, 0.492, 0.25], ["Se", "8f", 0.16, 0.3693, 0.6454]], "relaxed_in": "r²SCAN+rVV10", "starting_structure": "a calculated one from the Alexandria database"}, "ground_state": {"method": "r²SCAN+rVV10", "program": "dft", "energy_above_hull_meV_per_atom": 86, "magnetic_order": "none"}, "notes_on_the_results": {"notes": ["The bands have a gap of 1.39 eV, against a gap of 1.40 eV without spin–orbit coupling.", "Within 0.3 eV of their top, the valence bands have maxima at a point near k = (0.49, 0.01, 0.14) (2 valleys). Here k is in the reciprocal axes of the conventional cell. Valleys with a barrier of under 15 meV between them count as one.", "The undoped values hang on the gap, and the coefficient above all on the assumption that electrons and holes have the same relaxation time. At 900 K they hold only for a perfect crystal, since a real one's defects can outnumber so few carriers. At 300 and 600 K the gap is too wide for the sums to give them.", "The remaining notes are on the crystal's structure and ground state.", "The crystal's relaxation moved far from the starting structure.", "Another structure of this formula, one built by analogy with a form of CuBSe₂, in space group I-42d, lies 41 meV per atom below the crystal."]}, "run_times": {"this_property": ["r²SCAN single point, 2 runs (8 atoms): 7 s (60 k-points) and 13 s (252 k-points) on 4 vCPUs (AMD EPYC).", "r²SCAN single point with band energies, 3 runs (8 atoms, 60 k-points): from 6 s (bands at 10 k-points) to 18 s (bands at 131 k-points) on 4 vCPUs (AMD EPYC), summing to 35 s.", "r²SCAN+SOC single point with band energies, 3 runs (8 atoms, 60 k-points): from 16 s (bands at 76 k-points) to 58 s (bands at 304 k-points) on 16 vCPUs (Intel Xeon), summing to 1.8 min.", "BoltzTraP2, band interpolation and Boltzmann transport (8 atoms, 6 bands, 599 irreducible k-points): 6 s on 4 vCPUs (AMD EPYC).", "BoltzTraP2, band interpolation and search for valleys (8 atoms, 6 bands, 599 irreducible k-points): 6 s on 4 vCPUs (AMD EPYC).", "Together these used 33 vCPU-minutes."]}}